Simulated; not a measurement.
{"formula": "KAcCuO3", "space_group": "C2/m", "property": "magnetic ground state among collinear orders", "method": {"name": "r²SCAN+U (U = 3 eV on Cu)", "program": "dft", "known_error": "It can choose the wrong order, or give one to a crystal that really has none, and on three antiferromagnets of divalent Cu in our tests, r²SCAN with a U made the strongest coupling 1.3 to 1.9 times the measured one."}, "notes": ["The moments are spins alone, and a site's is that within a sphere whose radius is about 0.4 of its atom's shortest bond.", "A label such as O2 counts that element's sites, in the structure's order.", "The values with spin–orbit coupling rest on a further run, with no atom moved and the spins started along c. All the others leave it out.", "In our tests on ten oxides and oxychlorides of divalent Cu, the gap in r²SCAN with a U missed measured ones by 0.4 eV on average, and was from 1.0 too narrow to 0.4 too wide."], "caution": "Some of these results are doubtful; see the notes after them.", "structure": {"cell": {"a": 13.631, "b": 4.035, "c": 7.445, "beta": 106.92}, "sites": [["K", "4i", 0.1379, 0, 0.0663], ["Cu", "4i", 0.4932, 0, 0.7259], ["Ac", "4i", 0.1515, 0, 0.5919], ["O", "4i", 0.0071, 0, 0.2897], ["O", "4i", 0.3433, 0, 0.6371], ["O", "4i", 0.3585, 0, 0.2079]], "relaxed_in": "r²SCAN+U (U = 3 eV on Cu)", "starting_structure": "a calculated one from the Alexandria database"}, "values": {"magnetic_order": "antiferromagnetic", "kind_of_order_is_decided_in_this_method": true, "net_moment_μB_per_formula_unit": 0.0, "site_moments_μB": {"Cu": [0.53, -0.53], "O2": [0.06, -0.06], "O3": [0.07, -0.07]}, "with_spin_orbit": {"sizes_of_spin_moments_μB": {"Cu": 0.53}}, "without_it_on_the_same_k_points": {"sizes_of_spin_moments_μB": {"Cu": 0.53}}, "list_of_orders": [{"order": "the ground state's order (spins opposed in all of the Cu–Cu pairs at 3.41 Å, all of the other Cu–Cu pairs at 4.05 Å and all of the bridged Cu–Cu pairs at 4.05 Å)", "energy_meV_per_magnetic_atom": -176}, {"order": "spins opposed in all of the Cu–Cu pairs at 3.41 Å, none of the other Cu–Cu pairs at 4.05 Å and all of the bridged Cu–Cu pairs at 4.05 Å", "energy_meV_per_magnetic_atom": -176}, {"order": "spins opposed in none of the Cu–Cu pairs at 3.41 Å, none of the other Cu–Cu pairs at 4.05 Å and all of the bridged Cu–Cu pairs at 4.05 Å", "energy_meV_per_magnetic_atom": -175}, {"order": "parallel spins (0.3 μB on Cu)", "energy_meV_per_magnetic_atom": 0}]}, "ground_state": {"method": "r²SCAN+U", "program": "dft", "energy_above_hull_meV_per_atom": 6}, "notes_on_the_results": {"notes": ["By their coarse meshes of k-points, the list's energies can be several meV off.", "Spins are opposed in all of the Cu–Cu pairs at 3.42 Å and in all at 4.03 Å. The pairs that O bridges at over 140° are Cu–O–Cu at 4.04 Å (173°), all opposed.", "This is the lowest state found from 14 collinear starts. The list's distances and energies, per Cu, are from rougher runs with fewer k-points, on the structure to which parallel spins first relaxed. With the two compared states relaxed and with the full k-points, this state lies 167 meV per Cu below parallel spins. The list leaves out further states, from −175 up. In the list, the state at 0 is a metal.", "Parallel spins gain 7.5 meV per Cu when they are relaxed from the opposed order's symmetrised structure, with the net moment held at 2 μB in the primitive cell, instead of the 0.6 that they had reached freely. That shifts atoms by up to 0.04 Å, and the gain includes any tilts or other moves that come with it. The comparison of the orders is with that state.", "The electrons with a U may settle in several states, and this is the lowest that a search found in this cell."]}}